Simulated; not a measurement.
{"formula": "ZnCO3", "space_group": "R-3c", "property": "point defect", "of": {"defect": "Mg on Zn's site"}, "method": {"name": "DD-RSH-CAM supercell at one k-point, with the atoms held where r²SCAN left them after a search in PBEsol, and corrected for its size", "program": "VASP 6.6.1, with our DFT code for the band gap and the permittivities, and pydefect 0.10.1 for the correction", "known_error": "This sort of defect wasn't checked systematically, but donors' levels deeper than 0.1 eV were 0.4 eV from measured ones on average, and anion vacancies' 0.2 eV."}, "notes": ["Charges from +2 to −2 were calculated, in a supercell of 110 atoms whose images lie 10.3 Å apart. There, at one mean-value k-point, away from Γ, VASP relaxed 14 defect structures with PBEsol, and then, with r²SCAN, the best at each charge that the defect held. A relaxation stops, often at its first step in the second functional, once it is predicted to gain under 4 meV more in the first or 8 meV in the second, and that gain is counted. One that runs out of steps may have up to 50 meV left. The size correction (after Kumagai and Oba) uses a static permittivity of 8.9 to 10.1 by axis.", "An electron that might trap itself beside it wasn't sought. Only the nearest neighbours are listed, so longer bonds may be left out.", "In our tests on nine oxides of Zn, Cd or main-group metals, DD-RSH-CAM's gap was always wider than the measured one, by 0.7 eV on average. So this gap may be too wide, and levels may lie nearer one edge or both than is given.", "The remaining notes are on the crystal's structure and ground state.", "The gap in r²SCAN is typically 20 to 30% too narrow, by our tests."], "caution": "Some of these results are doubtful; see the notes after them.", "values": {"host_band_gap_eV": 8.2, "stable_charges": null, "transition_levels": [{"charges": "+1/0", "above_valence_band_eV": null, "below_conduction_band_eV": null}]}, "structure": {"cell": {"a": 4.65, "c": 14.959}, "sites": [["Zn", "6b", 0, 0, 0], ["C", "6a", 0, 0, 0.25], ["O", "18e", 0.2763, 0, 0.25]], "relaxed_in": "r²SCAN", "starting_structure": "a measured one from the Crystallography Open Database"}, "ground_state": {"method": "r²SCAN", "program": "our DFT code", "energy_above_hull_meV_per_atom": 0, "magnetic_order": "none"}, "notes_on_the_results": {"notes": ["VASP then ran DD-RSH-CAM on two of the defect's structures and on the perfect cell, with the atoms held. Those are the states that were stable in r²SCAN or might become so, and the hybrid hasn't tested any other charge. The valence-band top is the perfect cell's highest level, moved by r²SCAN's step from its k-point to the true top, and the gap of 8.2 eV is DD-RSH-CAM's by our DFT code. DD-RSH-CAM's share of exact exchange falls from 100% at short range to 31% at long range, which is the inverse of the crystal's electronic permittivity, and is half way between at 0.3 Å.", "The study in r²SCAN has these doubts. A hole traps itself beside it by 0.36 eV, and in the perfect crystal by 0.37 eV, so the defect hardly binds it, and the energy and levels at a charge of +1 aren't counted. The hybrid ran only on its structures, so a level beside a charge of +1 isn't settled here either.", "As the Fermi level rises through the gap, the defect's charge seems to go from +1 to 0. (+1/0) isn't settled, and came out 0.85 eV above the valence-band top and 7.35 eV below the conduction-band bottom. No negative state was found to be stable in the gap.", "Counting from the valence-band top, the study from r²SCAN's energies, in HSE06's gap of 5.8 eV, has (+1/0) at 0.36 eV. That puts (+1/0) 5.46 eV below HSE06's conduction-band bottom. That study's energy at a charge of +1 isn't plain r²SCAN's, whose self-interaction tends to spread a carrier. The trapped hole's energy is taken from its orbital, as calculated in the same structure without that carrier. Not all of that study's levels are settled.", "At a charge of 0, it has 6 O at 2.09 Å, where Zn had 6 O at 2.11 Å. At a charge of +1, with one unpaired electron and 55% of the atoms' spin on one O, it has 6 O at 2.04 to 2.15 Å, where Zn had 6 O at 2.11 Å.", "At a charge of +1, DD-RSH-CAM leaves a force of 3.4 eV/Å, net of any in the perfect cell, on an atom, so that state might gain up to some tenths of an eV by relaxing. With self-interaction taken out, the study in r²SCAN traps a hole 0.36 eV from the valence-band top, at a charge of +1. Methods can differ by half an eV or more on such a carrier, even on one structure.", "The remaining notes are on the crystal's structure and ground state.", "Learned potentials relaxed some other structures of this formula and put them higher, and DFT didn't calculate them, so one may still be lower."]}, "run_times": {"this_property": ["Our DFT code, r²SCAN DFPT permittivity and Born charges with their ground state (10 atoms, 100 k-points, further k-points of its own for the field's response): 10 s on 4 vCPUs (AMD EPYC).", "Our DFT code, RPA@r²SCAN dielectric matrix at one q-point with its ground state (10 atoms, 9 k-points, 838 empty bands, 150 eV screening cutoff): 10 s on 4 vCPUs (AMD EPYC).", "Our DFT code, DD-RSH-CAM single point (10 atoms, 4×4×4 k-mesh): 12 s on 16 vCPUs (AMD EPYC).", "Our DFT code, DD-RSH-CAM's screened stand-in single point with band energies (10 atoms, 4×4×4 k-mesh, bands at 2 k-points): 19 s on 16 vCPUs (AMD EPYC).", "Our DFT code, r²SCAN single point (10 atoms, 100 k-points): 6 s on 4 vCPUs (AMD EPYC).", "Our DFT code, HSE06 single point with band energies (10 atoms, 4×4×4 k-mesh, bands at 2 k-points): 12 s on 16 vCPUs (AMD EPYC).", "Our DFT code, r²SCAN single point with band energies (10 atoms, 200 k-points, bands at 4 k-points): 6 s on 4 vCPUs (AMD EPYC).", "Our DFT code, r²SCAN DFPT Γ-point phonons, permittivity and Born charges with their ground state (10 atoms, 100 k-points, further k-points of its own for the field's response): 12 s on 16 vCPUs (AMD EPYC).", "pydefect, finite-size charge corrections, 15 runs: 2 to 5 s each on 4 vCPUs, summing to 38 s.", "Its runs, timed or not, include those on the perfect crystal, and the semilocal search for the defect's structures."]}}